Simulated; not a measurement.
{"series": "N on P in InP", "what_changes": "the dopant's concentration, and with it the shape of its ordered array", "about": "These values are gathered from the members' own records, and the series may have further members that aren't given here. A pair of members is compared in the methods that have both. The methods disagree on it if two put it in opposite orders, each by more than any stated margin, and it's otherwise too close to tell if one is within that margin. Signs are counted likewise. A percentage is null where the mean size is within the margin. Agreement between methods doesn't show that they're right.", "quantities": [{"quantity": "free electrons for each dopant, with holes negative", "methods_and_checks": ["Plane-wave PAW calculations in VASP 6.6.1 (our patched build) of ordered supercells with the undoped lattice, on r²SCAN's structures (with rVV10 in a layered host), with no spin–orbit coupling. Our own script unfolds their bands onto the host's."], "members": [{"member": "1.56% of the P sites (3.1×10²⁰ cm⁻³)", "r²SCAN": 0.0, "TASK": 0.0, "LAK": 0.0}, {"member": "3.12% of the P sites (6.1×10²⁰ cm⁻³)", "HSE06": 0.0, "r²SCAN": 0.0, "TASK": 0.0, "LAK": 0.0}, {"member": "6.25% of the P sites (1.2×10²¹ cm⁻³)", "HSE06": 0.0, "r²SCAN": 0.0, "TASK": 0.0, "LAK": 0.0}], "agreement": {"margin": 0.15, "all methods": {"on_each_member's_sign": {"agree": 0, "disagree": 0, "too_close_to_tell": 3}, "on_each_pair's_order": {"agree": 0, "disagree": 0, "too_close_to_tell": 3}}, "TASK against r²SCAN": {"on_each_member's_sign": {"agree": 0, "disagree": 0, "too_close_to_tell": 3}, "on_each_pair's_order": {"agree": 0, "disagree": 0, "too_close_to_tell": 3}, "mean_difference": 0.0, "mean_absolute_difference_as_percent_of_the_mean_size": null, "mean_absolute_difference_in_changes_between_members_as_percent_of_their_mean_size": null}, "LAK against r²SCAN": {"on_each_member's_sign": {"agree": 0, "disagree": 0, "too_close_to_tell": 3}, "on_each_pair's_order": {"agree": 0, "disagree": 0, "too_close_to_tell": 3}, "mean_difference": 0.0, "mean_absolute_difference_as_percent_of_the_mean_size": null, "mean_absolute_difference_in_changes_between_members_as_percent_of_their_mean_size": null}, "HSE06 against r²SCAN": {"on_each_member's_sign": {"agree": 0, "disagree": 0, "too_close_to_tell": 2}, "on_each_pair's_order": {"agree": 0, "disagree": 0, "too_close_to_tell": 1}, "mean_difference": 0.0, "mean_absolute_difference_as_percent_of_the_mean_size": null, "mean_absolute_difference_in_changes_between_members_as_percent_of_their_mean_size": null}}}, {"quantity": "the gap between the cell's own filled and empty bands, at the undoped lattice, in eV", "methods_and_checks": ["Plane-wave PAW calculations in VASP 6.6.1 (our patched build) of ordered supercells with the undoped lattice, on r²SCAN's structures (with rVV10 in a layered host), with no spin–orbit coupling. Our own script unfolds their bands onto the host's. It's over the k-points that were run, and counts the dopant's own bands. It's negative where they overlap, and isn't given where the carriers are clearly free or a band is partly filled. "], "members": [{"member": "1.56% of the P sites (3.1×10²⁰ cm⁻³)", "r²SCAN": 0.814, "TASK": 1.437, "LAK": 1.256}, {"member": "3.12% of the P sites (6.1×10²⁰ cm⁻³)", "HSE06": 1.043, "r²SCAN": 0.708, "TASK": 1.339, "LAK": 1.151}, {"member": "6.25% of the P sites (1.2×10²¹ cm⁻³)", "HSE06": 0.869, "r²SCAN": 0.543, "TASK": 1.182, "LAK": 0.981}], "agreement": {"margin": 0.01, "all methods": {"on_each_member's_sign": {"agree": 3, "disagree": 0}, "on_each_pair's_order": {"agree": 3, "disagree": 0}}, "TASK against r²SCAN": {"on_each_member's_sign": {"agree": 3, "disagree": 0}, "on_each_pair's_order": {"agree": 3, "disagree": 0}, "mean_difference": 0.631, "mean_absolute_difference_as_percent_of_the_mean_size": 91.7, "mean_absolute_difference_in_changes_between_members_as_percent_of_their_mean_size": 5.9}, "LAK against r²SCAN": {"on_each_member's_sign": {"agree": 3, "disagree": 0}, "on_each_pair's_order": {"agree": 3, "disagree": 0}, "mean_difference": 0.441, "mean_absolute_difference_as_percent_of_the_mean_size": 64.1, "mean_absolute_difference_in_changes_between_members_as_percent_of_their_mean_size": 1.8}, "HSE06 against r²SCAN": {"on_each_member's_sign": {"agree": 2, "disagree": 0}, "on_each_pair's_order": {"agree": 1, "disagree": 0}, "mean_difference": 0.33, "mean_absolute_difference_as_percent_of_the_mean_size": 52.8, "mean_absolute_difference_in_changes_between_members_as_percent_of_their_mean_size": 5.5}}}, {"quantity": "the change in the gap between the host's band edges, at the undoped lattice, in eV", "methods_and_checks": ["Plane-wave PAW calculations in VASP 6.6.1 (our patched build) of ordered supercells with the undoped lattice, on r²SCAN's structures (with rVV10 in a layered host), with no spin–orbit coupling. Our own script unfolds their bands onto the host's. None of these functionals has the carriers' dynamical screening, which narrows a real doped crystal's gap, and only the hybrid has part of their exchange. The gap's narrowing by carriers missed our check: for Si in β-Ga₂O₃ and Zn in GaAs, HSE06 gave only about 12% of that inferred from measurements, and the meta-GGAs about 5%. For 11 isovalent dopants in tetrahedral hosts and In₂O₃, HSE06's change of gap, with the lattice free, always had the measured sign, and a median error of 0.02 eV, or 18% (15 to 34% in the meta-GGAs). It missed our check on the differences between one host's dopants. The array's shape matters. For 147 dopants in two shapes of cell, scaled to one concentration, r²SCAN's change of gap differed by a median of 0.012 eV (28% of it), and for one in ten by over 0.04 eV, or more than its own size. The edges are the host's own, at Γ and at Γ, and each is the mean of any states that the dopant splits, at one k-point of the cell. Its own states, a split-off one or another valley may lie further into the gap."], "members": [{"member": "1.56% of the P sites (3.1×10²⁰ cm⁻³)", "r²SCAN": -0.268, "TASK": -0.398, "LAK": -0.35}, {"member": "3.12% of the P sites (6.1×10²⁰ cm⁻³)", "HSE06": -0.355, "r²SCAN": -0.375, "TASK": -0.496, "LAK": -0.454}, {"member": "6.25% of the P sites (1.2×10²¹ cm⁻³)", "HSE06": -0.524, "r²SCAN": -0.539, "TASK": -0.653, "LAK": -0.625}], "agreement": {"margin": 0.01, "all methods": {"on_each_member's_sign": {"agree": 3, "disagree": 0}, "on_each_pair's_order": {"agree": 3, "disagree": 0}}, "TASK against r²SCAN": {"on_each_member's_sign": {"agree": 3, "disagree": 0}, "on_each_pair's_order": {"agree": 3, "disagree": 0}, "mean_difference": -0.122, "mean_absolute_difference_as_percent_of_the_mean_size": 30.9, "mean_absolute_difference_in_changes_between_members_as_percent_of_their_mean_size": 5.9}, "LAK against r²SCAN": {"on_each_member's_sign": {"agree": 3, "disagree": 0}, "on_each_pair's_order": {"agree": 3, "disagree": 0}, "mean_difference": -0.0823, "mean_absolute_difference_as_percent_of_the_mean_size": 20.9, "mean_absolute_difference_in_changes_between_members_as_percent_of_their_mean_size": 2.6}, "HSE06 against r²SCAN": {"on_each_member's_sign": {"agree": 2, "disagree": 0}, "on_each_pair's_order": {"agree": 1, "disagree": 0}, "mean_difference": 0.0175, "mean_absolute_difference_as_percent_of_the_mean_size": 3.8, "mean_absolute_difference_in_changes_between_members_as_percent_of_their_mean_size": 3.0}}}, {"quantity": "the change in the gap once the lattice is free, in eV", "methods_and_checks": ["Plane-wave PAW calculations in VASP 6.6.1 (our patched build) of ordered supercells with the undoped lattice, on r²SCAN's structures (with rVV10 in a layered host), with no spin–orbit coupling. Our own script unfolds their bands onto the host's. None of these functionals has the carriers' dynamical screening, which narrows a real doped crystal's gap, and only the hybrid has part of their exchange. The gap's narrowing by carriers missed our check: for Si in β-Ga₂O₃ and Zn in GaAs, HSE06 gave only about 12% of that inferred from measurements, and the meta-GGAs about 5%. For 11 isovalent dopants in tetrahedral hosts and In₂O₃, HSE06's change of gap, with the lattice free, always had the measured sign, and a median error of 0.02 eV, or 18% (15 to 34% in the meta-GGAs). It missed our check on the differences between one host's dopants. The array's shape matters. For 147 dopants in two shapes of cell, scaled to one concentration, r²SCAN's change of gap differed by a median of 0.012 eV (28% of it), and for one in ten by over 0.04 eV, or more than its own size. The edges are the host's own, at Γ and at Γ, and each is the mean of any states that the dopant splits, at one k-point of the cell. Its own states, a split-off one or another valley may lie further into the gap. To that is added the undoped host's change of gap, in r²SCAN, under the strain that would free the doped cell."], "members": [{"member": "1.56% of the P sites (3.1×10²⁰ cm⁻³)", "r²SCAN": -0.226, "TASK": -0.356, "LAK": -0.308}, {"member": "3.12% of the P sites (6.1×10²⁰ cm⁻³)", "HSE06": -0.269, "r²SCAN": -0.289, "TASK": -0.41, "LAK": -0.369}, {"member": "6.25% of the P sites (1.2×10²¹ cm⁻³)", "HSE06": -0.354, "r²SCAN": -0.369, "TASK": -0.483, "LAK": -0.455}], "agreement": {"margin": 0.01, "all methods": {"on_each_member's_sign": {"agree": 3, "disagree": 0}, "on_each_pair's_order": {"agree": 3, "disagree": 0}}, "TASK against r²SCAN": {"on_each_member's_sign": {"agree": 3, "disagree": 0}, "on_each_pair's_order": {"agree": 3, "disagree": 0}, "mean_difference": -0.122, "mean_absolute_difference_as_percent_of_the_mean_size": 41.3, "mean_absolute_difference_in_changes_between_members_as_percent_of_their_mean_size": 11.2}, "LAK against r²SCAN": {"on_each_member's_sign": {"agree": 3, "disagree": 0}, "on_each_pair's_order": {"agree": 3, "disagree": 0}, "mean_difference": -0.0827, "mean_absolute_difference_as_percent_of_the_mean_size": 28.1, "mean_absolute_difference_in_changes_between_members_as_percent_of_their_mean_size": 4.2}, "HSE06 against r²SCAN": {"on_each_member's_sign": {"agree": 2, "disagree": 0}, "on_each_pair's_order": {"agree": 1, "disagree": 0}, "mean_difference": 0.0175, "mean_absolute_difference_as_percent_of_the_mean_size": 5.3, "mean_absolute_difference_in_changes_between_members_as_percent_of_their_mean_size": 6.2}}}, {"quantity": "the lattice's mean linear strain over the dopants' density, in Å³", "methods_and_checks": ["r²SCAN in VASP 6.6.1 (our patched build): the stress of an ordered supercell, relaxed at the undoped lattice, over the host's stiffness. Against measured lattices, for 17 dopants in Si, Ge, diamond, GaAs, GaSb and two oxides, the median error in the strain over the dopants' density was 0.25 Å³, or 9%, with every sign right, which passed our check. In those oxides, Nb's in SrTiO₃ was 1% too large, and Sn's in In₂O₃ 37% too small. It has no layered host."], "members": [{"member": "1.56% of the P sites (3.1×10²⁰ cm⁻³)", "r²SCAN": -7.85}, {"member": "3.12% of the P sites (6.1×10²⁰ cm⁻³)", "r²SCAN": -7.96}, {"member": "6.25% of the P sites (1.2×10²¹ cm⁻³)", "r²SCAN": -7.91}]}]}